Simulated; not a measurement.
{"formula": "K3SbS4", "space_group": "Cmc2_1", "property": "the optical frequencies, with the atoms that move in each", "method": {"name": "lattice dynamics at Γ, starting from the crystal as relaxed in LAK", "program": "VASP 6.6.1", "run_in": "LAK", "as_run": ["VASP calculated the vibrations at Γ from displacements in LAK, for the relaxed crystal."], "in_general": "The harmonic frequencies at the zone centre of the primitive cell are calculated in the ground state's own method and magnetic order, for a metal or an insulator. They leave out the longitudinal shift, anharmonicity and the rest of the zone, so they can't show that a crystal is stable. Against 15 or more crystals' measurements, r²SCAN's and HSE06's highest frequency was typically 2 or 3% off, more if soft. Our DFT code gives the force constants, or VASP the forces on displaced atoms, from which our own scripts take them. The scripts impose the crystal's symmetry and the acoustic sum rule, and find the modes."}, "notes": ["VASP calculated the vibrations at Γ from displacements in LAK, for the relaxed crystal."], "caution": "Some of these results are doubtful; see the notes after them.", "structure": {"cell": {"a": 10.693, "b": 11.388, "c": 7.697}, "sites": [["K", "4a", 0, 0.1959, 0], ["K", "8b", 0.2187, 0.4643, 0.0062], ["Sb", "4a", 0, 0.2558, 0.5012], ["S", "4a", 0, 0.0705, 0.3622], ["S", "4a", 0, 0.407, 0.2901], ["S", "8b", 0.1798, 0.2741, 0.6767]], "relaxed_in": "LAK", "starting_structure": "a measured one from the Crystallography Open Database"}, "values": {"lowest_optical_vibration_at_Γ_in_cm⁻¹": 13, "highest_vibration_at_Γ_without_the_longitudinal_shift_in_cm⁻¹": 380}, "notes_on_the_results": {"notes": ["Optical vibrations at Γ in cm⁻¹, each with the element that has the largest share of its kinetic energy: 13 (74% K), 55 (39% K), 59 (83% K), 61 (46% Sb), 63 (81% K), 64 (42% Sb), 67 (62% K), 88 (75% K), 90 (58% K), 90 (54% K), 91 (80% K), 100 (53% K), 103 (84% K), 117 (90% K), 119 (80% K), 122 (64% S), 123 (82% S), 127 (56% S), 137 (71% K), 138 (51% K), 142 (53% S), 143 (57% K), 146 (80% K), 148 (74% K), 148 (51% S), 152 (76% K), 156 (52% K), 176 (92% S), 177 (92% S), 180 (94% S), 180 (99% S), 193 (76% S), 193 (73% S), 194 (74% S), 197 (85% S), 198 (78% S), 200 (80% S), 356 (99% S), 356 (99% S), 366 (77% S), 368 (77% S), 372 (76% S), 374 (73% S), 377 (74% S), 380 (73% S). In a polar crystal these are the transverse frequencies.", "The lowest frequency is too near zero to tell whether the crystal would distort, since for such a vibration a real one under 20 cm⁻¹ can't be told from an imaginary one.", "Each element's frequency in cm⁻¹, if one of its atoms moved in every primitive cell, all in step, with the other atoms held, as a root mean square over sites and directions: K 116, Sb 207 and S 232. The root mean square of all the frequencies at Γ, with the three acoustic ones as zero, is 193 cm⁻¹."], "on_the_method": {"caveats": ["The lowest frequency is too near zero to tell whether the crystal would distort, since for such a vibration a real one under 20 cm⁻¹ can't be told from an imaginary one."]}}, "run_times": {"this_calculation": ["VASP, LAK forces in one displaced cell for Γ phonons, 28 runs (16 atoms, 32 k-points): 2.5 to 6.5 min each on 16 vCPUs, summing to 1.8 h."]}}